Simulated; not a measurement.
{"formula": "La6Sb4O12Se3", "space_group": "Fd-3m", "property": "electric field gradients and quadrupole couplings", "method": {"name": "r²SCAN", "program": "dft", "known_error": "In our tests on 74 crystals, 83 quadrupole couplings of various elements lay typically 10% from the measured ones, and within 25% four times in five, though small ones can be far off."}, "notes": ["The gradients are for atoms at rest. Vzz is the tensor's principal value of largest size. A coupling is the size of eQVzz/h, for the isotope's tabulated quadrupole moment Q (Stone, IAEA, INDC(NDS)-0833, 2021). A site's number counts its element's sites in the structure's order.", "Spin–orbit coupling is left out, which can move the gradients at and beside Sb. In our tests it moved some heavy elements' by next to nothing, and Bi's in Bi₂Se₃ by over half.", "The remaining notes are on the crystal's structure and ground state.", "The gap in r²SCAN is typically 20 to 30% too narrow, by our tests."], "structure": {"origin_choice": 2, "cell": {"a": 15.487}, "sites": [["La", "48f", 0.3247, 0.125, 0.125], ["Sb", "32e", 0.2856, 0.2856, 0.2856], ["O", "96g", 0.0317, 0.0317, 0.8444], ["Se", "8a", 0.125, 0.125, 0.125], ["Se", "16d", 0.5, 0.5, 0.5]], "relaxed_in": "r²SCAN", "starting_structure": "a guess, made by putting other elements into another crystal's structure, and relaxing or resizing it with learned potentials"}, "values": {"sites": {"La": {"Vzz_1e21_V_per_m2": 15.9, "asymmetry": 0.78, "isotope": "139La", "quadrupole_coupling_size_MHz": 79.1, "highest_NQR_line_MHz": 15.9}, "Sb": {"Vzz_1e21_V_per_m2": -34.0, "asymmetry": 0.0, "Vzz_axis": "along ⟨111⟩", "isotope": "121Sb", "quadrupole_coupling_size_MHz": 446, "highest_NQR_line_MHz": 134}, "O": {"Vzz_1e21_V_per_m2": 6.57, "asymmetry": 0.13, "isotope": "17O", "quadrupole_coupling_size_MHz": 4.07, "highest_NQR_line_MHz": 1.22}, "Se1": {"Vzz_1e21_V_per_m2": 0.0}, "Se2": {"Vzz_1e21_V_per_m2": 0.88, "asymmetry": 0.0}}}, "ground_state": {"method": "r²SCAN", "program": "dft", "energy_above_hull_meV_per_atom": 0, "magnetic_order": "none"}, "notes_on_the_results": {"notes": ["Among the atoms of Sb, Vzz lies along 4 different directions.", "By Löwdin's projections, Sb's p orbital along the axis of Vzz holds 0.86 electrons, and the two across it 0.59 each on average. These counts move charge from anions to cations, so they compare only between sites with like neighbours, and to about 0.03 electron. In our tests such counts followed large changes of a gradient, but not always those of about 10%."]}, "run_times": {"this_property": ["r²SCAN single point with electric field gradients (50 atoms, 4×4×4 k-mesh): 46 s on 16 vCPUs (Intel Xeon).", "r²SCAN single point (50 atoms, 4×4×4 k-mesh): 48 s on 16 vCPUs (Intel Xeon).", "Together these used 25 vCPU-minutes."]}}